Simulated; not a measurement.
{"formula": "Hf5Sn3N", "space_group": "P6_3/mcm", "property": "orbital make-up of the electronic states", "method": {"name": "r²SCAN, with Löwdin's projections of the states", "program": "our DFT code", "known_error": "In our tests on 61 crystals, our DFT code and VASP agreed within 0.05 eV on a centre and 1 point on a share nine times in ten, but another choice of orbitals often changes a share by 10 to 60% of itself, and typically moves a centre by 0.1 eV, or by 0.3 for an early metal's d and 0.7 for a metal's p."}, "notes": ["Our DFT code projects the states on free atoms' orbitals, made orthogonal by Löwdin's method, and our own script averages over energy, so counts and shares are approximate.", "A shell's centre is the mean energy of the middle 80% of its filled states, over all its element's atoms, and its marks are the means around their 10% and 90% points. Its count includes its share of the bonds, so a formally empty shell has one too.", "What a shell has below the lowest energy that is counted, as in the 2s bands of N, O and F, is left out, so its count can be short.", "Energies are from the Fermi level, and states are counted down to −12 eV, or −17 for Sn 5s. A shell may have gaps between its marks, so its centre is a mean and needn't be a level. Weight in a distant band can pull a mark far out, and the centre too.", "Densities of states are of both spins, and are converged to about 5%, except beside narrow peaks and in dips. Those at the Fermi level are averaged over about 0.1 eV, so beside a steep edge they take in its tail.", "The rest of the states lies in shells that aren't named, such as most elements' outer s, or in no orbital, as between the atoms. Most metals' empty p shells aren't projected on, so their neighbours' counts and shares take in part of that weight.", "These states are calculated without spin–orbit coupling, which would split Hf 5d and Sn 5p."], "structure": {"cell": {"a": 8.343, "c": 5.702}, "sites": [["Hf", "4d", "1/3", "2/3", 0], ["Hf", "6g", 0.222, 0, 0.25], ["Sn", "6g", 0.5952, 0, 0.25], ["N", "2b", 0, 0, 0]], "relaxed_in": "r²SCAN", "starting_structure": "a calculated one from the Alexandria database"}, "values": {"filled_shells": {"Hf 5d": {"electrons_per_atom": 3.0, "centre_eV": -2.47, "lower_mark_eV": -6.5, "upper_mark_eV": -0.4}, "Sn 5s": {"electrons_per_atom": 1.2, "centre_eV": -8.34, "lower_mark_eV": -9.9, "upper_mark_eV": -4.7}, "Sn 5p": {"electrons_per_atom": 3.0, "centre_eV": -3.21, "lower_mark_eV": -6.2, "upper_mark_eV": -1.4}, "N 2p": {"electrons_per_atom": 4.1, "centre_eV": -4.99, "lower_mark_eV": -6.3, "upper_mark_eV": -2.9}}, "states_at_the_fermi_level_per_eV_per_atom": 0.4, "mean_states_per_eV_per_atom_in_ranges_from_the_fermi_level": {"−1.5 to 0 eV": 0.51, "−0.3 to 0 eV": 0.52, "0 to 0.3 eV": 0.31, "0 to 1.5 eV": 0.41}, "shares_at_the_fermi_level_percent": {"Hf 5d": 85, "Sn 5p": 8, "N 2p": 2, "the rest": 5}, "states_at_the_fermi_level_per_eV_per_atom_of_its_element": {"Hf 5d": 0.62, "Sn 5s": 0.004, "Sn 5p": 0.096, "N 2p": 0.07}}, "ground_state": {"method": "r²SCAN", "program": "our DFT code", "energy_above_hull_meV_per_atom": 0, "magnetic_order": "none"}, "notes_on_the_results": {"notes": ["Within 1.5 eV of the Fermi level the density of states, per eV and atom and averaged over about 0.1 eV, is highest (0.73) at the lower end of that range. Within 1.5 eV of the Fermi level it is lowest (0.29) at +0.15 eV."]}, "run_times": {"this_property": ["Our DFT code, r²SCAN single point with density of states (18 atoms, 150 k-points, 972-point k-mesh for the density of states): 80 s on 16 vCPUs (Intel Xeon)."]}}